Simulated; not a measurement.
{"formula": "SmAuAl", "space_group": "Pnma", "property": "plasma frequency and Fermi velocity", "method": {"name": "r²SCAN", "program": "Our DFT code and BoltzTraP2 26.3.1", "known_error": "In our tests on 28 metals, its plasma frequencies missed the measured ones by 13% in the median and were mostly too high, most of all in the magnets Fe and FeSn, at 1.7 and 2.6 times the measured."}, "notes": ["BoltzTraP2 interpolated the bands from 935 irreducible k-points. The sums over the Fermi surface are at 300 K, without spin–orbit coupling. The plasma frequency is Drude's, unscreened. All electrons are taken to have one mean free path λ, which isn't calculated. Correlations that make electrons heavier are left out.", "The remaining notes are on the crystal's structure and ground state.", "Sm is calculated as trivalent, with its 4f electrons held in the core, so their moment and levels are left out. Its PAW file is pslibrary's, regenerated with an added f projector that was set by agreement with VASP.", "The ground state's values with spin–orbit coupling are our DFT code's without it, plus the changes that VASP finds in r²SCAN, since our DFT code can't add it with our PAW files that hold 4f electrons in the core."], "caution": "The crystal's structure or ground state is in some doubt; see the notes after the results.", "structure": {"cell": {"a": 7.373, "b": 4.51, "c": 7.782}, "sites": [["Sm", "4c", 0.0082, 0.25, 0.1967], ["Au", "4c", 0.2924, 0.25, 0.9067], ["Al", "4c", 0.1728, 0.25, 0.5793]], "relaxed_in": "r²SCAN", "starting_structure": "a calculated one from the Materials Project"}, "values": {"plasma_frequency_eV": 3.25, "rms_fermi_velocity_1e5_m_per_s": 3.8, "resistivity_times_mean_free_path_1e-16_ohm_m2": 19.0, "lowest_plasma_frequency_eV": 2.58, "highest_plasma_frequency_eV": 4.15, "resistivity_times_mean_free_path_along_best_axis_1e-16_ohm_m2": 11.6, "resistivity_times_mean_free_path_along_worst_axis_1e-16_ohm_m2": 29.5}, "ground_state": {"method": "r²SCAN", "program": "our DFT code", "energy_above_hull_meV_per_atom": 0, "magnetic_order_without_4f_moments": "none"}, "notes_on_the_results": {"notes": ["The plasma frequency is 4.15 eV along b, 2.77 along c and 2.58 along a, with a root mean square of 3.25. On their own k-mesh, these sums have 0.60 states per eV and atom at the Fermi level.", "The resistivity times λ is 11.6 × 10⁻¹⁶ Ω m² along b, 26.7 along c and 29.5 along a, with a harmonic mean of 19.0.", "The remaining notes are on the crystal's structure and ground state.", "Learned potentials relaxed some other structures of this formula and put them higher, and DFT didn't calculate them, so one may still be lower."]}, "run_times": {"this_property": ["Our DFT code, r²SCAN single point with band energies, 7 runs (12 atoms, 168 k-points): from 10 s (bands at 63 k-points) to 30 s (bands at 935 k-points) on 16 vCPUs (AMD EPYC), summing to 2.1 min.", "BoltzTraP2, band interpolation and Boltzmann transport, 4 runs (12 atoms, 6 bands): from 3 s (63 irreducible k-points) to 10 s (935 irreducible k-points) on 4 vCPUs (AMD EPYC), summing to 20 s.", "Together these used 35 vCPU-minutes."]}}